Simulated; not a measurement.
{"formula": "Ti2CO", "space_group": "R3m", "property": "relaxed structure and formation energy", "method": {"name": "r²SCAN", "program": "dft", "known_error": "On compounds other than oxides and halides in our tests, it missed measured formation enthalpies by 0.06 eV per atom and volumes by 1.6% on average. Its competing phases and elements may have used any of our builds. Put on one zero, their energies agreed within 0.13 meV per atom in nine of ten, but about one magnetic run in fifty ended in another state."}, "notes": ["A learned potential took the relaxation's first steps, and DFT finished it. No distortion of lower symmetry was looked for, except any that an order of spins or orbitals brings, so the crystal may be unstable against one.", "The hull is built from a list of measured and predicted phases of these elements, in the same method. Most of those were relaxed by a learned potential and then loosely by DFT, which in a few left the potential's cell as it was.", "In our tests the cohesive energies of 22 transition metals missed by 0.4 eV per atom on average, and a compound carries its elements' errors in proportion.", "The states at the Fermi level are averaged over about 0.1 eV.", "A label such as Ti1 counts that element's sites, in the structure's order.", "The formation energy is relative to ω-Ti (lower in r²SCAN than its usual form), graphite and O₂ molecules."], "caution": "Some of these results are doubtful; see the notes after them.", "structure": {"cell": {"a": 2.975, "c": 15.716}, "sites": [["Ti", "3a", 0, 0, 0], ["Ti", "3a", 0, 0, 0.1836], ["C", "3a", 0, 0, 0.5892], ["O", "3a", 0, 0, 0.7614]], "relaxed_in": "r²SCAN", "before_relaxation": {"source": "a calculated one from the Alexandria database", "space_group": "R3m", "cell": {"a": 2.99, "c": 15.81}, "sites": [["Ti", "3a", 0, 0, 0], ["Ti", "3a", 0, 0, 0.1838], ["C", "3a", 0, 0, 0.5896], ["O", "3a", 0, 0, 0.7613]]}}, "values": {"formation_energy_eV_per_atom": -1.903, "energy_above_hull_meV_per_atom": 54, "cohesive_energy_eV_per_atom": 6.86, "band_gap_eV": 0.0, "states_at_fermi_level_per_eV_per_atom": 0.18, "unenhanced_sommerfeld_coefficient_mJ_per_K2_per_mol_of_atoms": 0.43, "density_g_per_cm3": 5.12, "volume_Å3_per_atom": 10.04, "magnetic_order": "none", "dimensions_of_bonding": 3, "is_polar": true, "nearest_neighbours_Å": {"Ti–C": 2.06, "Ti–O": 2.21}, "neighbours": {"Ti1": "3 C at 2.11 Å, 3 O at 2.27 Å and 10 Ti (1 at 2.89, 3 at 2.91 and 6 at 2.98 Å) [TiC₃O₃ trigonal prism]", "Ti2": "3 C at 2.06 Å and 3 O at 2.21 Å [TiC₃O₃ octahedron, angles 84 to 93°]", "C": "6 Ti (3 at 2.06 and 3 at 2.11 Å)", "O": "6 Ti (3 at 2.21 and 3 at 2.27 Å)"}, "lowest_mixture_of_other_formulas": [{"formula": "Ti6C3O4", "space_group": "C2/m", "share_of_atoms": 0.542, "formation_energy_eV_per_atom": -2.172, "structure_is_from": "our own calculations"}, {"formula": "Ti6C3O2", "space_group": "C2/m", "share_of_atoms": 0.458, "formation_energy_eV_per_atom": -1.682, "structure_is_from": "Alexandria"}], "energy_above_that_mixture_meV_per_atom": 45}, "notes_on_the_results": {"notes": ["Through its 3 C and 3 O, each Ti shares a face with 1 Ti, edges with 9 Ti, and corners with 9 Ti (Ti–O/C–Ti 135 to 178°).", "The crystal lies 54 meV per atom above another structure of this formula, one from our own calculations in space group R-3m. That structure has a formation energy of −1.957 eV per atom and 10.0 Å³ per atom, and is listed with 4 atoms in its primitive cell. On its own mesh of k-points, that structure's gap is zero in r²SCAN.", "No lower state came from starting with parallel spins.", "It has no gap, as the valence and conduction bands overlap, by at least 0.36 eV.", "Its bands, in r²SCAN, touch or overlap only slightly, and that functional can close a real gap."]}, "run_times": {"relaxation_and_ground_state": ["The learned potential PET-MAD, first guess at the structure, which DFT may not use (4 atoms): 14 s on 4 vCPUs (Intel Xeon).", "r²SCAN single point, 4 runs (4 atoms): from 5 s (864 k-points, light settings) to 9 s (864 k-points, spin-polarised, light settings) on 4 vCPUs (AMD EPYC), summing to 29 s.", "r²SCAN relaxation (4 atoms, 1,323 k-points, 6 steps): 14 s on 4 vCPUs (AMD EPYC).", "r²SCAN relaxation (4 atoms, 5,324 k-points, 4 steps): 16 s on 16 vCPUs (AMD EPYC).", "r²SCAN single point with band energies, 3 runs (4 atoms, 1,323 k-points): from 8 s (bands at 7 k-points) to 18 s (bands at 522 k-points) on 4 vCPUs (AMD EPYC), summing to 35 s.", "r²SCAN single point with band energies (4 atoms, 1,323 k-points, bands at 1,806 k-points): 9 s on 16 vCPUs (AMD EPYC).", "Together these used 13 vCPU-minutes."]}}